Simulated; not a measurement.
{"kind": "the pinning of a ferroelectric domain wall by a point defect", "material": "Hf₀.₅Zr₀.₅O₂ (ordered, in planes that alternate along c)", "phase": "the polar orthorhombic phase (Pca2₁), with its long axis a, its polar and spacer layers of oxygen stacked along b, and its polar axis c. Its non-polar parent is taken as the cubic fluorite", "condition": "on its own relaxed lattice", "wall": "180° wall on (010), with the tetragonal pattern reversed and the polar layers in register, which is locally Pbca", "domains": "B is A under the operation (a,b,−c) about a cation's site of the cubic fluorite. The tetragonal pattern is the oxygen columns' alternating shift along a.", "route": "As the wall moves, the threefold oxygens pass through the cations' plane, into the next tetrahedron along c. A layer that is half switched shears towards the monoclinic phase, and isn't counted as a form of this wall.", "defect": "N in place of O, with a charge of −1", "site": "at (0.25, 0.25, 0.25) of the non-polar parent's cell. The oxygen's site has 4 cation neighbours in A and 4 in B", "method": "Plane-wave PAW DFT at 0 K, with no applied field and no zero-point energy, in our DFT code, whose builds are named with the runs below. The main method is r²SCAN+rVV10, on whose forces the structures were relaxed. The periodic cell has 168 sites and two walls, and is 35 Å long. Its vectors are held at the clean cell's, midway through a step. The defect repeats every 7.3 Å along the wall, one to 53 Å², and every energy is for that area. A uniform background balances its charge, with no correction. Its images make a charged sheet, whose field can attract a wall that is more polarisable than a domain. One wall was put at 4 places, 5.0 Å apart. At each, the defect began on its own site, wherever the switching had carried that, and its diffusion wasn't searched. Deep in a domain the defect lies 10.1 Å or more from either wall. Each time DFT relaxed it, the learned potential PET-MAD then relaxed 11 shaken copies, and DFT tried the lowest other forms that it found, and those from the wall's other places, if any. PET-MAD also relaxed up to 12 starts each time with one nearby oxygen moved by about 1 Å. DFT tried up to three low forms from those, and any like forms from the other places, short of a hop, which lowered none of the structures. A wall's stated distance leaves out any slide or lean of under a fifth of a step. At its lowest place, the host's moves and any empty site count from a clean cell whose wall lies only about there, which can shift them by 0.1 Å or more. A climbing elastic band joins each place to the next. It began on the clean wall's path, and on another too where PET-MAD found a lower one from other orders of the moving rows. The values in r²SCAN, PBEsol, LDA and HSE06 are single points on the main method's structures, stretched to each one's own lattice, which tend to agree better than separate relaxations would. Our DFT code's energies are on a shifted 2×2×1 k-mesh, at a cutoff of 540 eV (510 in HSE06). Its search for lower electronic states was on for each of those points, which were closed shells, without spin.", "numerical_checks": "For 55 cases in AlN, GaN and ZnO, a cell of 1.5 or 2 times the area, with longer columns, changed 54 bindings by 0.012 eV on average (7% of their mean size, and 0.15 eV at most, though some under 0.04 eV rose by half or more), and one by 0.22 eV, or 46% (GaN's N vacancy with a charge of +3, which took another form in the wider cell). But the barrier through the defect, less the clean wall's, fell in 46 of the 47 that have one, on average by about 100% of its mean size, and in nine enough to change its sign. For three defects in PbTiO₃, at 2.25 times the area, those two changes were 27% and 87%. For six at HfO₂'s Pbca wall, at twice the area, they were 7% and 104%, and for a charged vacancy the second changed sign. At another of HfO₂'s (010) walls three bindings fell by 8 to 38%, most for a charged vacancy that had held the wall partway through a step. So barriers, and such bindings, hold only for the cell that is named. Other walls of fluorites, and the niobates, hadn't been compared so. In 16 cases VASP's bindings on the same structures differed by 4% on average. Three times as many shaken copies changed none of 15 defects in AlN, HfO₂ and PbTiO₃ by over 1 meV, but shakes can miss a lower form altogether. Only fluorites can have had such starts, and the method says if they did. ", "series": ["The 180° wall on (010), with the tetragonal pattern reversed and the polar layers in register, which is locally Pbca, moving so that the threefold oxygens pass through the cations' plane, into the next tetrahedron along c, in Hf₀.₅Zr₀.₅O₂ (ordered, in planes that alternate along c), on its own relaxed lattice, with a defect at (0.25, 0.25, 0.25) of the non-polar parent's cell, in a supercell of 168 sites, changing the defect", "The 180° wall on (010), with the tetragonal pattern reversed and the polar layers in register, which is locally Pbca, moving so that the threefold oxygens pass through the cations' plane, into the next tetrahedron along c, in Hf₀.₅Zr₀.₅O₂ (ordered, in planes that alternate along c), with N in place of O, with a charge of −1, at (0.25, 0.25, 0.25) of the non-polar parent's cell, changing the biaxial strain", "The 180° wall on (010), with the tetragonal pattern reversed and the polar layers in register, which is locally Pbca, moving so that the threefold oxygens pass through the cations' plane, into the next tetrahedron along c, with N in place of O, with a charge of −1, at (0.25, 0.25, 0.25) of the non-polar parent's cell, in a supercell of 168 sites, changing the crystal"], "lab_check": "No measured wall energy, barrier or binding energy was found for HfO₂ or ZrO₂, so these values are unchecked. Of the first twelve 180° walls calculated in Hf₀.₅Zr₀.₅O₂, the main method's lowest is the one that is locally Pbca, which is the one that has been imaged (PMC8814215). That is a weak test, since earlier calculations agree. A preprint's line scans find more La at two of HfO₂'s walls than in the domains (arXiv:2603.15041), and our mark, set beforehand, was that La paired with a vacancy binds by over 0.05 eV at more than half of the walls. It does so at four of the six that were calculated, one of them by only 0.07 eV, and the other two give no binding, since the vacancy hops. That too is weak, as it tests only a sign, and our rule for telling a hop was settled after those runs.", "frame": "The wall lies in the xy plane, with the domain A above it and B below, and a step moves it upwards, so that B grows. From the non-polar parent, A's cations are shifted against its anions towards +x, and B's towards −x, and at a 90° wall both towards +z as well. A row is a line of atoms along x.", "meanings": "The binding energy is how far the lowest of the wall's places lies below the defect deep in the domain that it prefers. It's about zero or negative for a defect that repels the wall. It's counted from the named site, and another may be far lower even in a domain. The highest climb is the largest rise from any place to a later one as the wall passes, where steps beyond those calculated are taken to have the clean barrier.", "binding_energy_eV": {"r²SCAN+rVV10": 0.01, "r²SCAN": 0.014, "PBEsol": 0.01, "LDA": 0.009, "HSE06": 0.023}, "energy_deep_in_B_less_that_deep_in_A_eV": {"r²SCAN+rVV10": -0.004, "r²SCAN": -0.005, "PBEsol": -0.009, "LDA": -0.006, "HSE06": -0.008}, "clean_wall's_barrier_eV": {"r²SCAN+rVV10": 0.743, "r²SCAN": 0.774, "PBEsol": 0.729, "LDA": 0.766, "HSE06": 0.849}, "barrier_of_the_step_through_the_defect_upwards_and_downwards_eV": {"r²SCAN+rVV10": [0.758, 0.765], "r²SCAN": [0.796, 0.793], "PBEsol": [0.749, 0.755], "LDA": [0.78, 0.795], "HSE06": [0.876, 0.865]}, "highest_climb_to_pass_the_defect_upwards_and_downwards_eV": {"r²SCAN+rVV10": [0.836, 0.844], "r²SCAN": [0.864, 0.875], "PBEsol": [0.815, 0.827], "LDA": [0.857, 0.869], "HSE06": [0.936, 0.957]}, "agreement": "The methods agree on the sign of the defect's binding energy to the wall, and span 61% of the largest value. The methods agree on the sign of the barrier of the step through the defect, as the mean of its two directions, less the clean wall's, and span 17% of the largest value. The methods agree on the sign of the highest climb to pass the defect, in the harder direction, less the clean wall's barrier, and span 9% of the largest value.", "as_the_wall_passes": {"states": ["defect deep in A", "wall 5.0 Å below the defect", "top of band 1", "wall 0.0 Å below the defect", "top of band 2", "wall 5.0 Å above the defect", "top of band 3", "wall 10.1 Å above the defect", "defect deep in B"], "energies_eV": {"r²SCAN+rVV10": [0.0, -0.006, 0.831, -0.007, 0.751, -0.014, 0.747, -0.004, -0.004], "r²SCAN": [0.0, -0.008, 0.856, -0.019, 0.777, -0.016, 0.778, -0.005, -0.005], "PBEsol": [0.0, -0.006, 0.809, -0.012, 0.737, -0.018, 0.73, -0.009, -0.009], "LDA": [0.0, -0.003, 0.854, 0.001, 0.78, -0.014, 0.77, -0.006, -0.006], "HSE06": [0.0, -0.009, 0.927, -0.031, 0.846, -0.02, 0.852, -0.008, -0.008]}}, "in_r²SCAN+rVV10": {"clean_wall_energy_mJ_per_m2": -31, "single_domain": {"lattice_Å": {"a": 5.251, "b": 5.039, "c": 5.063}, "change_of_polarisation_as_the_wall_passes_by_Berry_phases_µC_per_cm2": 134.4}, "deep_in_A": {"N in place of O": {"distances_to_the_nearest_counter_ions_Å": [2.08, 2.11, 2.16, 2.17], "Bader_charge": -1.7}, "furthest_move_of_a_host_atom": "O, by 0.07 Å"}, "deep_in_B": {"N in place of O": {"distances_to_the_nearest_counter_ions_Å": [2.09, 2.11, 2.16, 2.16], "Bader_charge": -1.7}, "furthest_move_of_a_host_atom": "Zr, by 0.08 Å"}, "at_the_lowest_of_the_wall's_places": {"N in place of O": {"distances_to_the_nearest_counter_ions_Å": [2.1, 2.11, 2.16, 2.16], "Bader_charge": -1.7}, "furthest_move_of_a_host_atom": "Zr, by 0.07 Å"}}, "from_the_last_filled_level_to_the_first_empty_one_on_the_k-mesh_deep_in_A_deep_in_B_and_at_the_lowest_place_eV": {"about": "The charged sheet bends the bands across this cell, which can narrow these by 1 eV or more, and in a squat cell its images can widen them. So they're neither the crystal's gap nor a lone defect's level.", "r²SCAN+rVV10": [3.63, 3.64, 3.64], "HSE06": [4.57, 4.58, 4.58], "with_the_walls_and_no_defect": {"r²SCAN+rVV10": 4.6, "HSE06": 5.72}}, "structure_in_r²SCAN+rVV10": {"about": "The atoms within 3.9 Å of the defect at the lowest of the wall's places, in Å from it.", "atoms": ["N 0.000 0.000 0.000", "Hf -1.248 1.410 0.918", "Zr 1.242 1.059 -1.333", "Zr 1.238 -1.504 0.923", "Hf -1.248 -1.167 -1.323", "O -2.566 -0.114 -0.005", "O 0.559 -0.704 -2.408", "O 2.578 -0.126 -0.004", "O -0.016 -2.653 -0.452", "O -0.007 2.670 -0.407", "O 0.614 1.933 1.941", "O 0.632 -0.725 2.751", "O -1.978 0.529 -2.400", "O -1.912 0.580 2.687", "O -1.908 -2.047 1.940", "O 2.530 2.502 -0.393", "O -2.531 2.503 -0.436", "O 0.561 1.920 -3.101", "O -2.532 -2.749 -0.393", "O 2.532 -2.748 -0.436", "O 0.591 -3.327 1.911"]}, "run_times": ["r²SCAN+rVV10 relaxation of the unit cell in our DFT code, with starts or steps proposed by the learned potential PET-MAD, and its Berry phases (12 atoms): 55 s on 8 vCPUs (AMD EPYC).", "r²SCAN+rVV10 relaxations and elastic bands of a clean wall in our DFT code, with starts or steps proposed by the learned potential PET-MAD (84 atoms): 2,424 s on 8 vCPUs (AMD EPYC).", "r²SCAN+rVV10 single points in our DFT code, with a search for lower electronic states (84 atoms): 437 s on 8 vCPUs (AMD EPYC).", "r²SCAN+rVV10 relaxations and elastic bands of the clean wall in the defect's cell, in our DFT code, with starts or steps proposed by the learned potential PET-MAD (168 atoms): 2,375 s on 16 vCPUs (AMD EPYC).", "r²SCAN+rVV10 relaxations of the defect with the wall at one place, in our DFT code, with starts or steps proposed by the learned potential PET-MAD, 6 runs (168 atoms): 196 to 239 s each on 16 vCPUs (AMD EPYC).", "r²SCAN+rVV10 relaxations in our DFT code, where the defect's forms at the wall's places differed, from each other's: 6 s on 16 vCPUs (AMD EPYC).", "a search by the learned potential PET-MAD for forms of the defect with one anion moved far, and r²SCAN+rVV10 relaxations in our DFT code of any low ones, 6 runs: 110 to 158 s each on 16 vCPUs (Intel Xeon).", "r²SCAN+rVV10 elastic bands of one step of the wall, in our DFT code, with starts or steps proposed by the learned potential PET-MAD, 3 runs (168 atoms): 1,158 to 1,198 s each on 16 vCPUs (AMD EPYC).", "r²SCAN+rVV10 single points in our DFT code, with a search for lower electronic states, 2 runs (168 atoms): 890 to 1,711 s each on 16 vCPUs (AMD EPYC).", "r²SCAN relaxation of the unit cell in our DFT code, with starts or steps proposed by the learned potential PET-MAD, and its Berry phases (12 atoms): 61 s on 8 vCPUs (AMD EPYC).", "r²SCAN single points in our DFT code, with a search for lower electronic states, 2 runs (168 atoms): 510 to 1,795 s each on 16 vCPUs (AMD EPYC).", "PBEsol relaxation of the unit cell in our DFT code, with starts or steps proposed by the learned potential PET-MAD, and its Berry phases (12 atoms): 62 s on 8 vCPUs (AMD EPYC).", "PBEsol single points in our DFT code, with a search for lower electronic states, 2 runs (168 atoms): 117 to 423 s each on 16 vCPUs (AMD EPYC).", "LDA relaxation of the unit cell in our DFT code, with starts or steps proposed by the learned potential PET-MAD, and its Berry phases (12 atoms): 55 s on 8 vCPUs (AMD EPYC).", "LDA single points in our DFT code, with a search for lower electronic states, 2 runs (168 atoms): 130 to 390 s each on 16 vCPUs (AMD EPYC).", "HSE06 relaxation of the unit cell in our DFT code, with starts or steps proposed by the learned potential PET-MAD (12 atoms): 60 s on 8 vCPUs (AMD EPYC).", "HSE06 single points in our DFT code, with a search for lower electronic states, 2 runs (168 atoms): 93 to 169 s each on one H200."]}